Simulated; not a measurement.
{"formula": "La12Co5Rh", "space_group": "C2/m", "property": "Bader charges", "method": {"name": "r²SCAN+rVV10, with Bader's analysis of the density", "program": "our DFT code", "known_error": "In our tests on over 100 crystals, our DFT code's and VASP's mean charges of an element differed by 0.01 e in the median, and by about 0.3 e at most, in perchlorates, where our DFT code's match a calculation with all the electrons."}, "notes": ["Sites are numbered by element in the order of the structure's list, and are given only where an element's atoms differ by 0.05 e or more.", "A Bader charge is not an oxidation state: in a salt it's usually smaller, and in an alloy it also counts how the atoms share the space.", "Our own script averages the atoms' charges, and gives any maximum of the density on a bond between two like atoms of a non-metal or metalloid to those atoms.", "Electrons between the atoms, as in an electride, count as an atom's unless the density has a maximum there.", "The remaining notes are on the crystal's structure and ground state.", "r²SCAN puts the magnetic metals Cr, Fe and Co too low in energy beside many of their compounds, so one that has been made can seem unstable, most of all where that element is among its competing phases."], "caution": "The crystal's structure or ground state is in some doubt; see the notes after the results.", "values": {"mean_charges_e": {"La": 0.78, "Co": -1.53, "Rh": -1.73}, "charges_of_unlike_sites_e": {"La1": 0.82, "La2": 0.74, "La3": 0.82, "La4": 0.74}, "mean_basin_volumes_Å3": {"La": 32.4, "Co": 24.8, "Rh": 30.6}}, "structure": {"cell": {"a": 7.079, "b": 12.258, "c": 12.724, "beta": 100.26}, "sites": [["La", "4i", 0.119, 0, 0.3819], ["La", "4i", 0.3006, 0, 0.8857], ["La", "8j", 0.1338, 0.3283, 0.382], ["La", "8j", 0.202, 0.1656, 0.1127], ["Co", "2a", 0, 0, 0], ["Co", "4g", 0, 0.3339, 0], ["Co", "4h", 0, 0.1667, 0.5], ["Rh", "2d", 0, 0.5, 0.5]], "relaxed_in": "r²SCAN+rVV10", "starting_structure": "a calculated one from the Alexandria database"}, "ground_state": {"method": "r²SCAN+rVV10", "program": "our DFT code", "energy_above_hull_meV_per_atom": 116, "magnetic_order": "ferromagnetic"}, "notes_on_the_results": {"notes": ["The remaining notes are on the crystal's structure and ground state.", "DFT often gives a metal weak moments that the real one lacks, so this one's may not be real."]}, "run_times": {"this_property": ["Our DFT code, r²SCAN+rVV10 single point with Bader charges, 2 runs (18 atoms, 168 k-points, spin-polarised): 2.3 to 4.3 min each on 16 vCPUs (AMD EPYC)."]}}